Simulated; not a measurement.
{"property": "capture of carriers at a defect's level", "host": "monoclinic HfO₂", "formula": "HfO2", "space_group": "P2_1/c", "defect": "a vacancy of Hf next to a vacancy of O", "symbol": "v_Hf–v_O", "level": "(+2/+1)", "lies_on": "site 2 of O's 2 kinds (3 Hf at a mean 2.08 Å in the crystal)", "series": ["Capture at the levels of v_Hf–v_O in monoclinic HfO₂", "Capture at the (+2/+1) level of v_Hf in monoclinic HfO₂, alone and with a neighbouring defect", "Capture at the (+2/+1) level of v_O in monoclinic HfO₂, alone and with a neighbouring defect"], "method": "Every value is calculated by DFT, and not measured, in our plane-wave PAW DFT code. Each is under its method's name: the screened hybrid HSE06; DD-r²SCAN, which is r²SCAN with a share of 1/ε∞ = 0.22 of unscreened exact exchange; the middle-range hybrid HISS; or plain r²SCAN, whose gap is too narrow. The cell has 144 sites, on r²SCAN's lattice, with one mean-value k-point and smooth cutoffs centred on 510 eV (HSE06 and HISS) and 540 eV (DD-r²SCAN and r²SCAN). Each charge's start came from a search of many sites, shapes and spins in r²SCAN and HSE06, on an earlier build. HSE06 relaxed those starts. To find two states that a downhill path joins, one charge's structure is then given the other charge and relaxed. Each method relaxed both states at those spins, and followed each along the line through the minima, with closed shells kept unpolarised. Lower electronic states were searched for at both minima's structures, and not at the other points. The points take a looser SCF tolerance than the default, which moved a test's energy by under 0.2 meV. Where the carrier leaves its orbital on the defect, the difference of the two curves is extended as a straight line. Levels have Kumagai and Oba's correction (Phys. Rev. B 89, 195205), and count from that method's own band edges. The ions beyond the cell are added, as a second vibration that a point charge displaces, to the relaxation energies, Huang–Rhys factors, light, barriers and cross-sections. Cross-sections follow Alkauskas, Yan and Van de Walle (Phys. Rev. B 90, 075202), on each method's anharmonic curves. All take HSE06's electron–phonon coupling with the bands within 26 meV of the edge, uncorrected for the cell's charge, and a point charge's Sommerfeld factor at HSE06's harmonic mean mass. That analysis is by our own code. There is no spin–orbit coupling, dispersion term, vibrational entropy or narrowing of the gap by vibrations.", "lab_check": {"result": "This kind missed most of the marks that were set before it was compared with measurements. Only its levels passed. The figures are HSE06's, mostly for Si, Ge and GaN, and no gate oxide or silicon nitride was checked.", "levels": "Passed in HSE06 and DD-r²SCAN, and missed in the other two. 55 of 57 were found, and missed by 0.13 eV on average (10% of the gap), and by up to 0.67. DD-r²SCAN's missed by 0.13, HISS's by 0.18 and r²SCAN's by 0.28. Differences within a host missed by 0.14 eV, which is 90% of their mean size, though those over 0.2 eV had the right sign in 93% of pairs. The only three in oxides (Ga₂O₃ and ZnO) were all about 0.4 eV too shallow (34 to 71% of their depth). HSE06's gaps of GaN and AlN are 8% too narrow, and the other hybrids' 5 to 16% too wide. Oxides' gaps may be further off.", "relaxation_energies": "Missed. 20 were too large by 0.17 eV on average (53% of the measured mean), as an offset and not a factor, and the other hybrids' were larger still. In GaN about 0.07 eV of that comes from how the measured ones are defined. Changes within a host were good to 28%, and those over 0.1 eV had the right sign in 96% of pairs. Ten phonon energies were 37% too low, largely as they leave out the ions beyond the cell.", "light": "Missed. All 16 energies were too low, by 0.45 eV on average (17%; DD-r²SCAN's missed by 12% and HISS's by 11%) and by up to 1.3 in ZnO, though changes over 0.2 eV within a host all had the right sign. Ten widths in GaN were within 11% on average, but their order was unreliable.", "cross_sections": "Missed badly. 30 of 44 got a value. The 16 that release under three times their relaxation energy were off by a median factor of 10, and by up to 10⁵. The other 14 were off by a median factor of about 6,000, and by up to 10¹⁰ or more, nearly all too low, as were all 7 at attractive centres.", "barriers": "Missed. The cross-sections' own had a value for only 11, which missed by 0.02 eV on average, or as much as their size. Of the 16 classical barriers on the curves, 8 were under 0.1 eV, and the rest were 0.12 to 2.3 eV. So a high barrier or a small cross-section here doesn't show that the real capture is slow."}, "known_error": "A random sample, of 69 levels of 25 defects, was repeated in HSE06 in a cell about twice as large, at one k-point. In gaps over 2 eV the levels moved by 0.3% of the gap on average, the relaxation energies by 1.5% of their mean and the barriers by 5% of theirs. In narrower gaps those were 1.3%, 7% and 27%, the last mostly in a few cases. Cross-sections typically moved under twofold, but at worst by over 10⁵ (in Ge). By the later, fuller set of those repeats, about one in nine distances between the minima, and one in seven Huang–Rhys factors, moved by 10% or more. Searching 26 crossings in all coordinates changed their barriers by about 20% of their mean, and lowered 5 by over 0.1 eV. In a small cell, VASP's HSE06 repeated 172 sums of the two relaxation energies to 0.3% of their mean in the wider gaps, and to 0.5% in the narrower. In one more it ended in another electronic state, and was 55% higher. A barrier that rests on an extended curve is rough. Searching 61 defects again, with three times the random moves, found a lower state at 7 of their 183 stable charges (4%).", "definitions": "Q is the mass-weighted distance along the straight line from the higher charge's minimum (x = 0) to the lower's (x = 1). A charge's relaxation energy is its energy at the other's structure above its own minimum. Its phonon energy is from the cell's curvature along Q about that minimum, and its Huang–Rhys factor counts the phonons in its relaxation. A barrier on the curves is the least classical energy at which the two states meet, with the carrier at its band's edge. Tunnelling or a crossing off the line can make a real activation energy far lower, and a repulsive centre's field adds to it. Marcus's is (released − λ)²/4λ, for the mean relaxation energy λ, where the two are within twofold. A capture is inverted if it releases more than the final charge's relaxation energy. Light's energies are vertical ones, between the level and that band's edge. They're given where they lie in the gap and both charges keep the carrier on the defect, and don't show that it glows. A width is at half height, for a Gaussian. It takes one vibration along the line for all those in the cell, and so is narrower than they would give wherever soft and stiff ones both take part. A cross-section is for direct capture by many phonons alone, into one final structure, and is the coefficient over √(3kT/m), with the density-of-states mass. It leaves out capture through excited or hydrogen-like states, other vibrations, Auger capture and light, so a real one can be far larger. The carrier is taken to be in its band, though many oxides trap holes by themselves. A host's atom between the sites, with an empty site beside it, has sometimes just swung aside by about 1 Å, with its bonds whole. A small v is a vacancy.", "notes_with_values_in_HSE06_unless_they_name_another_method": ["In this host HSE06 traps a hole with no defect, about 0.11 eV from its band's edge. So a defect binds one only by as much as its level is deeper than that.", "Some of these results are doubtful; see the notes after them."], "band_gap_eV": {"HSE06": 5.72, "DD-r²SCAN": 6.58, "HISS": 6.58, "r²SCAN": 4.59}, "level_above_valence_band_eV": {"HSE06": 0.65, "DD-r²SCAN": 1.1, "HISS": 1.12, "r²SCAN": -0.01}, "distance_between_the_minima_u½Å": {"HSE06": 3.18, "DD-r²SCAN": 3.17, "HISS": 3.21, "r²SCAN": 2.89}, "longest_move_of_an_atom_Å": {"HSE06": 0.19, "DD-r²SCAN": 0.2, "HISS": 0.21, "r²SCAN": 0.15}, "part_of_each_relaxation_energy_from_ions_beyond_the_cell_eV": 0.28, "states": [{"charge": 2, "net_spin_μB": 2, "structure_in_HSE06": "One O lies between the sites, with 1 O at 1.30 Å and 1 Hf at 2.32 Å. A 7-fold site of Hf is empty, 1.20 Å from the O. A 3-fold site of O is empty, 1.98 Å from the O. A 3-fold site of O is empty, 1.38 Å from the O.", "relaxation_is_a_rough_one_from_an_extended_curve_in": "HSE06, DD-r²SCAN and r²SCAN", "relaxation_energy_eV": {"HSE06": 1.17, "DD-r²SCAN": 1.28, "HISS": 1.38, "r²SCAN": 1.02}, "phonon_energy_meV": {"HSE06": 28, "DD-r²SCAN": 29, "HISS": 30, "r²SCAN": 25}, "Huang_Rhys_factor": {"HSE06": 35.0, "DD-r²SCAN": 37.0, "HISS": 40.0, "r²SCAN": 32.0}}, {"charge": 1, "net_spin_μB": 1, "structure_in_HSE06": "One O lies between the sites, with 1 O at 1.31 Å and 1 Hf at 2.32 Å. A 7-fold site of Hf is empty, 1.22 Å from the O. A 3-fold site of O is empty, 1.96 Å from the O. A 3-fold site of O is empty, 1.40 Å from the O.", "relaxation_energy_eV": {"HSE06": 1.53, "DD-r²SCAN": 1.54, "HISS": 1.6, "r²SCAN": 1.2}, "phonon_energy_meV": {"HSE06": 33, "DD-r²SCAN": 33, "HISS": 34, "r²SCAN": 32}, "Huang_Rhys_factor": {"HSE06": 41.0, "DD-r²SCAN": 41.0, "HISS": 42.0, "r²SCAN": 32.0}}], "electron_capture": {"reaction": "v_Hf–v_O(+2) + e⁻ → v_Hf–v_O(+1)", "centre": "attractive", "energy_released_eV": {"HSE06": 5.07, "DD-r²SCAN": 5.48, "HISS": 5.45, "r²SCAN": 4.59}, "barrier_rests_on_an_extended_curve_in": "HSE06, DD-r²SCAN, HISS and r²SCAN", "barrier_on_the_curves_eV": {"DD-r²SCAN": "over 2.5", "r²SCAN": "over 2.5"}, "Marcus's_barrier_eV": {"HSE06": "over 2.5", "DD-r²SCAN": "over 2.5", "HISS": "over 2.5", "r²SCAN": "over 2.5"}, "emitted_light_eV": {"HSE06": 3.55, "DD-r²SCAN": 3.94, "HISS": 3.86, "r²SCAN": 3.4}, "its_width_at_0_K_eV": {"HSE06": 0.61, "DD-r²SCAN": 0.6, "HISS": 0.61, "r²SCAN": 0.52}, "doubts_on_the_cross_section": "In HSE06 the capture releases over three times its relaxation energy, where one vibration gives far too little, and other routes usually take over. An attractive centre often captures much faster through its hydrogen-like states.", "direct_multiphonon_cross_section_at_300_K_cm²": {"HSE06": "under 1e-24", "DD-r²SCAN": "under 1e-24", "HISS": "under 1e-24", "r²SCAN": "under 1e-24"}, "in_HSE06": {"coupling_eV_per_u½Å": 0.0072, "coupling_taken_at": "v_Hf–v_O(+2)", "Sommerfeld_factor_at_300_K": 21.0}}, "hole_capture": {"reaction": "v_Hf–v_O(+1) + h⁺ → v_Hf–v_O(+2)", "centre": "repulsive", "energy_released_eV": {"HSE06": 0.65, "DD-r²SCAN": 1.1, "HISS": 1.12, "r²SCAN": -0.01}, "barrier_rests_on_an_extended_curve_in": "HSE06, DD-r²SCAN and r²SCAN", "barrier_on_the_curves_eV": {"HSE06": 0.07, "DD-r²SCAN": 0.01, "HISS": 0.02}, "Marcus's_barrier_eV": {"HSE06": 0.09, "DD-r²SCAN": 0.02, "HISS": 0.02, "r²SCAN": 0.28}, "absorbed_light_that_frees_the_carrier_eV": {"HSE06": 2.17, "DD-r²SCAN": 2.64, "HISS": 2.72, "r²SCAN": 1.19}, "direct_multiphonon_cross_section_at_300_K_cm²": {"HSE06": 3e-18, "DD-r²SCAN": 2.9e-17, "HISS": 2.2e-17, "r²SCAN": 7.3e-22}, "its_range_among_the_hybrids_in_decades": 1.0, "in_HSE06": {"coupling_eV_per_u½Å": 0.027, "coupling_taken_at": "v_Hf–v_O(+2)", "Sommerfeld_factor_at_300_K": 0.0014, "coefficient_at_300_K_cm³_per_s": 2e-11, "cross_section_cm²": {"150 K": 2e-19, "450 K": 1.1e-17}, "its_activation_energy_near_300_K_eV": 0.09}}, "agreement_between_methods": {"the_level_lies": {"in the gap's lower half": "HSE06, DD-r²SCAN and HISS", "outside the gap": "r²SCAN"}, "the_lower_barrier_on_the_curves_is": {"the hole's": "HSE06, DD-r²SCAN, HISS and r²SCAN"}, "the_electron's_capture_is": {"inverted": "HSE06, DD-r²SCAN, HISS and r²SCAN"}, "the_hole's_capture_is": {"not inverted": "HSE06, DD-r²SCAN, HISS and r²SCAN"}, "range_of_λ_among_the_hybrids_as_percent_of_its_mean": 10}, "atoms_in_HSE06": {"orbital_that_takes_the_carrier": "By Löwdin's projections at x = 0.5 and one k-point, which can make like atoms differ, it has 53% on O4 (mostly p) and 27% on O12 (mostly p), and 7% on the half of the atoms that is furthest from the defect.", "bonds_and_near_distances_that_change_most_Å_from_+2_to_+1": ["O4–O12 2.19 → 2.45", "Hf7–O4 2.214 → 2.058", "O12–Hf8 2.137 → 2.007", "Hf6–O11 2.197 → 2.294", "Hf7–O15 2.043 → 2.114", "Hf5–O13 2.121 → 2.190", "Hf6–O14 2.033 → 2.095", "O4–O7 3.956 → 4.009", "O4–O5 2.749 → 2.775", "O8–O5 4.153 → 4.130"], "columns": "atom | place at x = 0, in Å from the defect's middle | move to x = 1, in Å | moments at x = 0 and 1, in μB | Bader charges likewise", "nearest_atoms": ["O1 | 0.05 -0.07 0.57 | 0.01 0.03 0.00 | 0.58 0.58 | -0.25 -0.25", "O2 | -0.09 0.63 1.67 | 0.00 0.00 0.01 | 0.36 0.36 | -0.51 -0.51", "O3 | 2.78 -1.68 1.03 | 0.00 0.00 0.00 | 0.00 0.00 | -1.42 -1.42", "Hf1 | 2.00 -2.88 -0.59 | 0.01 -0.01 -0.01 | 0.00 0.00 | 2.75 2.74", "Hf2 | 2.11 2.56 -0.44 | -0.01 0.00 0.00 | 0.00 0.00 | 2.72 2.72", "Hf3 | 1.58 -0.56 2.25 | 0.00 0.00 0.00 | 0.00 0.00 | 2.72 2.72", "Hf4 | -0.62 2.10 -2.79 | -0.02 -0.03 0.01 | 0.00 0.00 | 2.74 2.73", "O5 | -2.03 1.05 -1.78 | -0.03 0.00 0.01 | 0.01 0.00 | -1.35 -1.35", "O7 | -2.66 1.12 1.12 | 0.00 0.01 0.01 | 0.00 0.00 | -1.36 -1.36", "O8 | -2.20 -1.80 1.24 | 0.00 0.01 -0.01 | 0.02 0.01 | -1.34 -1.34", "O9 | 1.07 -1.92 -2.20 | 0.06 -0.04 -0.03 | 0.01 0.00 | -1.36 -1.36", "O10 | 0.16 -3.69 -0.69 | 0.03 -0.03 0.01 | 0.01 0.00 | -1.36 -1.36", "Hf5 | -3.23 -2.71 -0.35 | 0.06 0.06 -0.10 | 0.00 0.00 | 2.78 2.78", "Hf6 | -2.72 -0.45 -3.09 | 0.01 -0.11 0.07 | 0.00 0.00 | 2.79 2.78", "Hf7 | -0.58 -3.13 -2.64 | -0.02 0.06 0.04 | 0.01 0.00 | 2.78 2.78", "O11 | -1.67 1.00 -4.37 | 0.00 -0.01 0.01 | 0.00 0.00 | -1.40 -1.40", "O12 | -3.85 -2.03 -2.35 | -0.18 0.06 0.02 | 0.30 0.00 | -1.19 -1.35", "O13 | -2.56 -4.26 0.93 | 0.01 0.02 -0.02 | 0.00 0.00 | -1.40 -1.40", "O14 | -4.47 0.54 -3.38 | 0.02 0.01 0.00 | 0.00 0.00 | -1.35 -1.36", "O15 | 0.67 -4.58 -3.36 | -0.01 -0.01 0.00 | 0.00 0.00 | -1.37 -1.38", "Hf8 | -5.64 -3.16 -2.65 | 0.00 0.02 0.01 | 0.02 0.00 | 2.78 2.77"]}, "curves_in_HSE06": {"columns": "x | Q in u½Å | the cell's energy in eV above its own minimum, of v_Hf–v_O(+2) | of v_Hf–v_O(+1). Brackets mark a point that the curve leaves out, as one charge's electrons are changing their state there or before it, and a dash one that wasn't obtained.", "points": ["-1.57 | -4.98 | 2.604 | –", "-1.16 | -3.69 | 1.406 | –", "-0.77 | -2.45 | 0.608 | –", "-0.38 | -1.22 | 0.148 | (2.240)", "0.00 | 0.00 | 0.000 | 1.243", "0.25 | 0.79 | 0.059 | 0.706", "0.50 | 1.59 | 0.231 | 0.317", "0.75 | 2.38 | 0.500 | 0.080", "1.00 | 3.18 | (0.775) | 0.000", "1.33 | 4.23 | (0.948) | 0.145", "1.67 | 5.31 | (1.402) | 0.607", "2.01 | 6.40 | – | 1.409", "2.37 | 7.52 | – | 2.610"]}, "host_crystal": {"primitive_cell_Å": ["5.1136 0.0000 -0.0068", "0.0000 5.1816 0.0000", "-0.8647 0.0000 5.2237"], "supercell_matrix": [[-1, 2, -1], [1, 2, 1], [2, -1, -1]], "nearest_image_Å": 12.4, "means_over_directions_in_r²SCAN": {"optical_permittivity": 4.55, "static_permittivity": 17.6, "mean_longitudinal_optical_phonon_meV": 83}, "masses_of_one_band_and_valley_in_HSE06": {"electron": {"density_of_states": 1.6, "harmonic_mean": 1.3}, "hole": {"density_of_states": 3.1, "harmonic_mean": 2.7}}}, "notes_on_the_results": {"notes_with_values_in_HSE06_unless_they_name_another_method": ["In r²SCAN the level lies outside the gap, so one of the two charges would give up its carrier to a band."]}, "run_times": ["HSE06 relaxation and search for lower electronic states in our DFT code, 3 runs (142 atoms): 32 to 36 s each on one H100.", "HSE06 in our DFT code: both charges' relaxations, the points of both curves, and the searches for lower electronic states (142 atoms): 275 s on one H100.", "HSE06 relaxation of the perfect supercell, and band edges in the primitive cell, in our DFT code (144 atoms): 19 s on one H200.", "HSE06 electron–phonon couplings with the band edges in our DFT code (142 atoms): 140 s on one H100.", "DD-r²SCAN in our DFT code: both charges' relaxations, the points of both curves, and the searches for lower electronic states (142 atoms): 338 s on one H100.", "DD-r²SCAN relaxation of the perfect supercell, and band edges in the primitive cell, in our DFT code (144 atoms): 17 s on one H200.", "HISS in our DFT code: both charges' relaxations, the points of both curves, and the searches for lower electronic states (142 atoms): 309 s on one H100.", "HISS relaxation of the perfect supercell, and band edges in the primitive cell, in our DFT code (144 atoms): 49 s on one H200.", "r²SCAN in our DFT code: both charges' relaxations, the points of both curves, and the searches for lower electronic states (142 atoms): 1,757 s on 32 vCPUs (AMD EPYC 9755).", "r²SCAN relaxation of the perfect supercell, and band edges in the primitive cell, in our DFT code (144 atoms): 20 s on 32 vCPUs (AMD EPYC)."]}